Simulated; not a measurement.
{"formula": "Tl4Nd3BiS8", "space_group": "R-3m", "property": "band gap", "method": {"name": "HSE06, without phonons or spin–orbit coupling", "program": "Our DFT code (and our DFT code for the ground state's spin–orbit coupling)", "known_error": "We have no test on a narrow gap among heavy atoms with 4f electrons in the core, and in our tests on 56 compounds of Tl, Pb or Bi, HSE06 without spin–orbit coupling missed the measured gap by 0.5 eV on average, and was usually too wide."}, "notes": ["Whether the gap is direct is left open, since the calculated cell is nearly 4 copies of a smaller one, whose bands it folds together.", "Real 4f levels can lie within the gap, and absorb light below it.", "The remaining notes are on the crystal's structure and ground state.", "Nd is calculated as trivalent, with its 4f electrons held in the core, so their moment and levels are left out. Its PAW file is pslibrary's, regenerated with an added f projector that was set by agreement with VASP."], "caution": "Some of these results are doubtful; see the notes after them.", "values": {"band_gap_eV": 1.66, "gap_type": null, "least_direct_gap_eV": null, "band_gap_with_spin_orbit_eV": null}, "structure": {"cell": {"a": 8.269, "c": 22.237}, "sites": [["Tl", "3a", 0, 0, 0], ["Tl", "9e", 0.5, 0, 0], ["Nd", "9d", 0.5, 0, 0.5], ["Bi", "3b", 0, 0, 0.5], ["S", "6c", 0, 0, 0.2359], ["S", "18h", 0.167, 0.833, 0.0972]], "relaxed_in": "r²SCAN+rVV10", "starting_structure": "a calculated one from the Alexandria database"}, "ground_state": {"method": "r²SCAN+rVV10", "program": "Our DFT code, and our DFT code for spin–orbit coupling", "energy_above_hull_meV_per_atom": 2, "band_gap_eV": 1.33, "band_gap_with_spin_orbit_eV": 0.55, "magnetic_order_without_4f_moments": "none"}, "notes_on_the_results": {"notes": ["The gap with spin–orbit coupling isn't calculated in HSE06, since the build that ran it can't add the coupling with 4f electrons in the core. The change that the coupling makes in the ground state's gap can't stand in for HSE06's, since that gap is closed or may be inverted.", "Spin–orbit coupling, which is left out, may narrow this gap, or close or invert one so narrow.", "The remaining notes are on the crystal's structure and ground state.", "The earlier builds can't add it with PAW files that hold 4f electrons in the core. The two runs' gaps are 0.56 eV with the coupling and 1.35 eV without it, and the gap that is given adds that change to the ground state's own."]}, "run_times": {"this_property": ["Our DFT code, HSE06 single point (16 atoms, 50 k-points): 1.9 min on 16 vCPUs (Intel Xeon)."]}}